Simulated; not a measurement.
{"formula": "YScCu2Sn2", "space_group": "P3m1", "property": "optical response and colour of a metal", "method": {"name": "r²SCAN", "program": "dft", "known_error": "In our tests on 21 metals, its reflectance near 633 nm missed the measured one by 4 percentage points in the median, but by 19 to 28 in copper, TiN and AuAl₂, and in an earlier test by 38 in VN."}, "notes": ["The spectrum is that of independent particles, without local fields or spin–orbit coupling. The free electrons' damping isn't calculated, but taken as 0.1 eV. The transitions between bands are smeared by 0.1 eV, and their lifetimes, which would smooth peaks and dips, are left out.", "A reflectance is a flat surface's at normal incidence, and the colour is that of its mirror reflection in daylight. They and ε are means over polarisations. The film is free-standing and has that mean ε, and the sunlight is AM1.5G. The sphere is far smaller than the wavelength, and a value for a range is a mean over photon energy.", "r²SCAN puts the filled d bands of Cu too high, so any transitions from them begin too low, in a true metal by some tenths of an eV.", "The lowest plasmon is taken as the first energy at which ε₁ rises through zero with an ε₂ under 2, or under 5 if that zero is sharp. The strongest peak of energy loss can lie far higher. Over 8 eV ε₁ often grazes zero, so the plasmon can be many eV wide, and another zero could have counted. Its energy hasn't been tested against measurement."], "values": {"unscreened_plasma_energy_of_free_electrons_eV": 1.99, "least_unscreened_plasma_energy_over_polarisations_eV": 1.33, "polarisation_of_plasmon_and_onset": "across c", "lowest_plasmon_eV": 13.73, "interband_onset_eV": null, "reflectance_percent": {"450 nm": 46, "550 nm": 54, "633 nm": 58, "650 nm": 59}, "permittivity_at_633_nm": {"ε1": 3.1, "ε2": 30}, "interband_ε2": {"0.5 eV": 1.5, "0.75 eV": 8.4, "1 eV": 20, "1.25 eV": 15, "1.5 eV": 17, "2 eV": 28, "3 eV": 12, "5 eV": 11}, "colour_CIELAB": {"L*": 78, "a*": 0, "b*": 7, "C*": 7}, "sunlight_absorbed_by_an_opaque_piece_percent": 49, "daylight_through_a_10_nm_film_percent": 21, "width_of_hyperbolic_range_eV": 0.04, "absorption_of_a_small_sphere_in_water_um2_per_um3": {"400 to 700 nm": 14, "700 to 1350 nm": 2.8}, "mean_interband_ε2_from_800_to_2500_nm": 14}, "structure": {"cell": {"a": 4.441, "c": 7.124}, "sites": [["Y", "1a", 0, 0, 0], ["Sc", "1a", 0, 0, 0.4989], ["Cu", "1b", "1/3", "2/3", 0.3374], ["Cu", "1c", "2/3", "1/3", 0.8149], ["Sn", "1b", "1/3", "2/3", 0.7194], ["Sn", "1c", "2/3", "1/3", 0.2417]], "relaxed_in": "r²SCAN", "starting_structure": "a calculated one from the Open Quantum Materials Database"}, "ground_state": {"method": "r²SCAN", "program": "dft", "energy_above_hull_meV_per_atom": 18, "magnetic_order": "none"}, "notes_on_the_results": {"notes": ["The free electrons' plasma energy is 1.99 eV (2.2 across c and 1.3 along c). The plasmon is given for light polarised across c, where the crystal conducts best. That polarisation's ε₁ first rises through zero at 0.42 eV, but with an ε₂ of 8.5 that is too damped to count as a plasmon. The lowest zero that is sharp, or has little loss, is the plasmon at 13.73 eV.", "Up to 8 eV, the mean ε₂ of the transitions between bands has local peaks of 21 at 1.0 eV and 36 at 1.8 eV. For light polarised across c, the ε₂ of the transitions between bands is already over 1 at 0.3 eV, the lowest energy that is looked at, so no onset is given. A clear window, in which it stays under 1 just above the plasmon, is looked for only where the plasmon lies under 5 eV.", "At 633 nm, depending on the polarisation, it reflects 55% across c and 64% along c, a contrast of 9 points.", "The absorption of a small sphere of it in water has no strong, clear peak between 0.5 and 5 eV, but rises to 50 μm² per μm³ by 5 eV. The sphere's plasmon needs ε₁ near −3.5 and a small ε₂.", "From 1.96 eV to 3.39 eV, ε₁ is negative for one polarisation and positive for another, and that is the widest of several such stretches. But to count as hyperbolic it has to be larger in size than ε₂ in both, and no such range is 0.05 eV wide. Within that stretch it comes nearest at 2.67 eV, where ε is 4.2 + 13i across c and −4.6 + 15i along c."]}, "run_times": {"this_property": ["r²SCAN single point with independent-particle optics (6 atoms, 600 k-points, 46 empty bands, k·p interpolation between the k-points): 13 min on 4 vCPUs (AMD EPYC)."]}}